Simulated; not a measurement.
{"formula": "SeF", "space_group": "P1", "property": "band gap", "method": {"name": "HSE06, without phonons or spin–orbit coupling, but for the values that name the coupling", "program": "dft", "known_error": "In our tests on 150 semiconductors to which it gave 1 to 4 eV, HSE06 missed the measured gap by 0.3 eV on average, and was up to about 1 eV too narrow in ionic ones."}, "notes": ["Coordinates of k are in the reciprocal axes of the conventional cell."], "structure": {"cell": {"a": 4.844, "b": 5.75, "c": 5.786, "alpha": 74.22, "beta": 86.77, "gamma": 73.21}, "sites": [["Se", "1a", 0, 0, 0], ["Se", "1a", 0.0685, 0.4179, 0.7613], ["Se", "1a", 0.4053, 0.3695, 0.4462], ["Se", "1a", 0.6375, 0.6387, 0.509], ["F", "1a", 0.1156, 0.1047, 0.2473], ["F", "1a", 0.3809, 0.8671, 0.9501], ["F", "1a", 0.6311, 0.2337, 0.015], ["F", "1a", 0.92, 0.9617, 0.7045]], "relaxed_in": "r²SCAN+rVV10", "starting_structure": "a calculated one from the Alexandria database"}, "values": {"band_gap_eV": 2.03, "gap_type": "indirect", "valence_top_at": "zone-boundary point k = (0.5, 0.5, 0)", "conduction_bottom_at": "zone-boundary point k = (0, 0, 0.5)", "least_direct_gap_eV": 2.33, "least_direct_gap_at": "zone-boundary point k = (0.5, 0.5, 0.5)", "band_gap_with_spin_orbit_eV": 2.02}, "ground_state": {"method": "r²SCAN+rVV10", "program": "dft", "energy_above_hull_meV_per_atom": 96, "band_gap_eV": 1.42, "magnetic_order": "none"}, "notes_on_the_results": {"notes": ["The gap with spin–orbit coupling is HSE06's, less the 0.01 eV that the coupling takes from the gap in r²SCAN on this structure.", "The remaining notes are on the crystal's structure and ground state.", "Another structure of this formula, one from Alexandria in space group P1 too but with its atoms arranged differently, lies 63 meV per atom below the crystal."]}, "run_times": {"this_property": ["HSE06 single point with band energies (8 atoms, 112 k-points, bands at 6 k-points): 17 s on 16 vCPUs (AMD EPYC).", "r²SCAN single point (8 atoms, 72 k-points): 13 s on 4 vCPUs (Intel Xeon).", "r²SCAN single point (8 atoms, 280 k-points): 15 s on 16 vCPUs (Intel Xeon).", "r²SCAN single point with band energies (8 atoms, 72 k-points, bands at 216 k-points): 16 s on 16 vCPUs (Intel Xeon).", "r²SCAN single point with band energies, 2 runs (8 atoms, 72 k-points): 18 s (bands at 15 k-points) and 25 s (bands at 51 k-points) on 4 vCPUs (Intel Xeon).", "r²SCAN+SOC single point with band energies (8 atoms, 72 k-points, with a search for the band edges over many further k-points): 53 s on 16 vCPUs (Intel Xeon).", "Together these used 31 vCPU-minutes.", "Of these, the runs added for a study of the band edges with spin–orbit coupling (methods run: r²SCAN, r²SCAN+SOC) used 26 vCPU-minutes.", "A calculation may also rest on runs that weren't added for it."]}}